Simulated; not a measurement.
{"material": "SnSe₂ on WTeSe", "family": "stacked monolayers of unlike semiconductors", "design": {"first": "WTeSe", "second": "SnSe2"}, "what": "The band offsets of one monolayer on another. The barrier for an electron is the second sheet's conduction edge less the first's, and for a hole the first's valence edge less the second's. Where a sheet's two faces are of different elements, the one named last faces the other sheet. A polar sheet's free structure may be given either way up. No sheet's stability was tested. Structures are Cartesian, in Å.", "method": "Each free sheet is relaxed in r²SCAN+rVV10 within its structure type, after a rough relaxation in PBEsol. Its band edges against the vacuum are HSE06's, with r²SCAN's shift by spin–orbit coupling. A slightly strained common cell, relaxed in r²SCAN+rVV10, adds the dipole that joining makes. It stands for a twisted or incommensurate stack, on which the spacing and binding depend. The sheets' mixing of states and screening of each other are left out, as are excitons, and an alloy is one ordered cell. All is in VASP, without spin polarisation.", "check_against_measurements": {"summary": "No barrier for electrons was scored against a measurement in this family. Five between dichalcogenides of Mo, W or Pt were missed by 0.07 eV on average (Baranowski 2017, Li 2021, Catanzaro 2023, Zhao 2024, Zhang 2025). The one that was found for another sheet, from MoS₂ into BN, is converted from two measurements for holes that disagree (Xing 2020, Huberich 2026), and the calculation is 1.3 eV under their mean. The barrier for holes failed its check, mostly through doubtful measurements that it missed by up to 2.8 eV, as from WSe₂ into SnS₂ (Zribi 2019). It was 0.4 to 0.5 eV too small into BN from three dichalcogenides (Ulstrup 2019, Sushko 2020, Magorrian 2022), and 0.4 too large from MoSe₂ into PbI₂ (Xiao 2020). From WS₂ into GaS it is 0.97 eV, against 0.58 for stoichiometric GaS and 0.92 for a sulphur-poor film (Lu 2021). The least change below is a guess from those misses. No binding energy was checked.", "properties": {"barrier for electrons": {"bar": "unchecked", "least_change_taken_as_resolved": "0.6 eV"}}, "failed": {"barrier for holes": "an error in a change of 1.12 eV, against a bar of 0.35 and 1.07 for predicting no change, mostly through three doubtful measurements among nine"}}, "first": {"name": "WTeSe", "formula": "WTeSe", "structure_type": "trigonal prisms, like MoS₂", "edges_against_the_facing_vacuum_eV": {"r2SCAN": {"valence": -5.487, "conduction": -4.011}, "HSE06": {"valence": -5.675, "conduction": -3.876}, "HSE06_with_spin_orbit_shift": {"valence": -5.42, "conduction": -3.926}}, "edges_in_this_cell's_zone": ["K", "K"], "gap_eV": 1.493, "least_direct_gap_eV": 1.493, "vacuum_rise_from_far_to_facing_side_eV": 0.772, "before_relaxing": {"symbols": ["Se", "W", "Te"], "cell": [[3.3667, 0.0, 0.0], [-1.68335, 2.915648, 0.0], [0.0, 0.0, 17.626594]], "positions": [[-0.0, 1.943765, 7.0], [0.0, 0.0, 8.681272], [-0.0, 1.943765, 10.626594]]}, "relaxed": {"symbols": ["Se", "W", "Te"], "cell": [[3.420132, 0.0, 0.0], [-1.710066, 2.961921, 0.0], [0.0, 0.0, 17.471381]], "positions": [[-0.0, 1.974614, 7.0], [-0.0, 0.0, 8.614194], [-0.0, 1.974614, 10.471381]]}}, "second": {"name": "SnSe2", "formula": "SnSe2", "structure_type": "octahedra, like CdI₂", "edges_against_the_facing_vacuum_eV": {"r2SCAN": {"valence": -6.34, "conduction": -5.214}, "HSE06": {"valence": -6.574, "conduction": -5.08}, "HSE06_with_spin_orbit_shift": {"valence": -6.52, "conduction": -5.068}}, "edges_in_this_cell's_zone": ["Γ", "M"], "gap_eV": 1.452, "least_direct_gap_eV": 1.83, "vacuum_rise_from_far_to_facing_side_eV": -0.0, "before_relaxing": {"symbols": ["Se", "Sn", "Se"], "cell": [[3.7037, 0.0, 0.0], [-1.85185, 3.207498, 0.0], [0.0, 0.0, 16.922763]], "positions": [[-0.0, 2.138332, 7.0], [0.0, 0.0, 8.461381], [1.85185, 1.069166, 9.922763]]}, "relaxed": {"symbols": ["Se", "Sn", "Se"], "cell": [[3.819432, 0.0, 0.0], [-1.909716, 3.307725, 0.0], [0.0, 0.0, 17.158352]], "positions": [[-0.0, 2.20515, 7.0], [-0.0, 0.0, 8.579176], [1.909716, 1.102575, 10.158352]]}}, "alignment": "type II, with electrons in SnSe₂ and holes in WTeSe, 0.45 eV apart", "barriers_from_first_into_second_eV": {"electron": -1.042, "hole": 1.001}, "stack": {"principal_strains": [[-0.0163, -0.0163], [0.0171, 0.0171]], "spacing_A": 3.485, "rigid_binding_meV_per_A2": 15.27, "rise_of_second_sheet_by_the_dipole_eV": 0.099, "before_relaxing": {"symbols": ["Se", "W", "Te", "Se", "W", "Te", "Se", "W", "Te", "Se", "W", "Te", "Se", "Sn", "Se", "Se", "Sn", "Se", "Se", "Sn", "Se"], "cell": [[6.728796, 0.0, 0.0], [-3.364398, 5.827308, 0.0], [0.0, 0.0, 23.905733]], "positions": [[0.0, 1.942436, 10.471381], [0.0, 0.0, 8.857187], [0.0, 1.942436, 7.0], [-1.682199, 4.85609, 10.471381], [-1.682199, 2.913654, 8.857187], [-1.682199, 4.85609, 7.0], [3.364398, 1.942436, 10.471381], [3.364398, 0.0, 8.857187], [3.364398, 1.942436, 7.0], [1.682199, 4.85609, 10.471381], [1.682199, 2.913654, 8.857187], [1.682199, 4.85609, 7.0], [1.431466, 2.112436, 16.905733], [0.31, 4.054872, 15.326557], [-0.811466, 2.112436, 13.747381], [4.795864, 0.17, 16.905733], [3.674398, 2.112436, 15.326557], [2.552932, 0.17, 13.747381], [-1.932932, 4.054872, 16.905733], [0.31, 0.17, 15.326557], [2.552932, 4.054872, 13.747381]]}, "relaxed": {"symbols": ["Se", "W", "Te", "Se", "W", "Te", "Se", "W", "Te", "Se", "W", "Te", "Se", "Sn", "Se", "Se", "Sn", "Se", "Se", "Sn", "Se"], "cell": [[6.728796, 0.0, 0.0], [-3.364398, 5.827308, 0.0], [0.0, 0.0, 24.129225]], "positions": [[0.005033, 1.94177, 10.510215], [-0.000128, -0.001001, 8.881769], [0.000245, 1.942461, 7.0], [-1.68398, 4.852862, 10.518454], [-1.681881, 2.912252, 8.882673], [-1.682448, 4.855819, 7.000481], [3.365251, 1.943095, 10.521668], [3.361732, 0.001107, 8.883006], [3.364437, 1.942516, 7.000563], [1.678008, 4.859602, 10.5155], [1.684424, 2.915284, 8.882039], [1.681625, 4.856579, 7.000263], [1.429439, 2.11176, 17.127019], [0.310184, 4.055713, 15.566192], [-0.81743, 2.113459, 14.004262], [4.795721, 0.168095, 17.128032], [3.675469, 2.112781, 15.564345], [2.555657, 0.17231, 13.998355], [-1.933355, 4.05653, 17.129225], [0.311152, 0.169236, 15.566374], [2.557234, 4.051105, 14.000491]]}}, "run_times": ["r²SCAN+rVV10 relaxation of a free sheet in VASP, on 9×9 k-points (3 atoms): 325 s on 16 vCPUs (Intel Xeon).", "r²SCAN and HSE06 bands of a free sheet in VASP, on 18×18 k-points (3 atoms): 241 s on 16 vCPUs (Intel Xeon).", "r²SCAN bands of a free sheet with spin–orbit coupling in VASP, on 36×36 k-points (3 atoms): 333 s on 16 vCPUs (AMD EPYC).", "r²SCAN+rVV10 relaxation of a free sheet in VASP, on 8×8 k-points (3 atoms): 211 s on 16 vCPUs (AMD EPYC).", "r²SCAN and HSE06 bands of a free sheet in VASP, on 12×12 k-points (3 atoms): 139 s on 16 vCPUs (Intel Xeon).", "r²SCAN bands of a free sheet with spin–orbit coupling in VASP, on 24×24 k-points (3 atoms): 206 s on 16 vCPUs (AMD EPYC).", "r²SCAN+rVV10 search for the stack's spacing in VASP, on 3×3 k-points (21 atoms): 419 s on 16 vCPUs (AMD EPYC).", "r²SCAN+rVV10 relaxation of the stack in VASP, on 3×3 k-points (21 atoms): 549 s on 16 vCPUs (AMD EPYC).", "r²SCAN+rVV10 energy and dipole of the stack in VASP, on 3×3 k-points (21 atoms): 158 s on 16 vCPUs (AMD EPYC).", "r²SCAN+rVV10 energy and dipole of the stack's lower sheet in VASP, on 3×3 k-points (12 atoms): 173 s on 16 vCPUs (AMD EPYC).", "r²SCAN+rVV10 energy and dipole of the stack's upper sheet in VASP, on 3×3 k-points (9 atoms): 115 s on 16 vCPUs (AMD EPYC)."]}